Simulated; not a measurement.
{"property": "core-level binding energies and their shifts (XPS)", "surface": "amorphous HfO₂ with 6.7 F per nm²", "species": "H2O (water), adsorbed whole. Its O is bonded to 1 Hf of the surface. It donates 1 hydrogen bond. Within the slab 1 Hf–F bond opened.", "structure_from": "r²SCAN+rVV10 in our DFT code relaxed it, after a search with a learned potential. It's the lowest structure found in which the adsorbate stays whole, and its reactions, which may lead lower, weren't searched for. In that functional it lies at -1.36 eV from the clean slab and the free adsorbate.", "series": ["Core levels after adsorption of the hydrides of C, N, O and F on amorphous HfO₂ with 6.7 F per nm², changing the element", "Core levels after adsorption of water and the alcohols, ROH, on amorphous HfO₂ with 6.7 F per nm², changing the group R", "Core levels after adsorption of OHx on amorphous HfO₂ with 6.7 F per nm², changing the number of H", "Core levels after adsorption of oxidants on amorphous HfO₂ with 6.7 F per nm², changing the oxidant", "Core levels after adsorption of H2O on amorphous HfO₂, changing how the surface is ended"], "slab": "The slab was cut from a glass that the learned potential PET-MAD-S 1.6 quenched from the melt, and that r²SCAN+rVV10 relaxed to zero stress. Its lower part is held, and carries three split water molecules. That potential placed the water, and annealed the slab, and r²SCAN+rVV10 then chose among several forms. The top's F atoms took the places of the hydroxyls from four split water molecules. Here its cell has 56 O, 28 Hf, 8 F and 8 H in all, on 1.19 nm², which makes 0.84 of the added species per nm². This is one patch of 1.2 nm² of one glass, whose sites differ from each other and from other patches'. The clean face is metastable, as a rearranged form of a slab of 97 atoms lies about 0.3 eV lower in r²SCAN+rVV10.", "definition": "A binding energy is the energy that takes one electron out of that atom's core shell, with the other electrons relaxed and the nuclei held, as in the main line of an X-ray photoelectron spectrum (XPS). It counts from the clean face's vacuum level, with the substrate's own lines held where they are on the clean face, as spectra are aligned in practice. A measured spectrum counts from the sample's Fermi level, and so lies several eV lower, so it's the distances between the lines here, the substrate's included, that compare with one. A shift is this line less the other, so that a positive one is a higher binding energy. Its initial-state part is the change in the depth of the shell's Kohn–Sham level without a hole, and its final-state part is the rest, which is negative where the hole is better screened. Satellites, multiplets and vibrations are left out.", "method": "Plane-wave PAW DFT in VASP 6.6.1, in r²SCAN, HSE06 and PBEsol, all on that one structure, with a cutoff of 450 eV, real-space projectors, Gaussian smearing of 0.05 eV, the Γ point, and the Coulomb kernel cut off across the vacuum. The PAW files are O, Hf_sv_GW, F and H. Each energy is the difference of two self-consistent total energies, with and without the hole (ΔSCF). The hole is spherical and has no spin, and the rest of the core is frozen. The runs have no spin. The electron leaves the slab. Our own classical correction turns the thin slab, with a hole in every cell, into a thick solid with one hole. It treats the hole as a charge in a layered dielectric (after Komsa and Pasquarello, Phys. Rev. Lett. 110, 095505, 2013), whose permittivity is the slab's own answer to a field in r²SCAN. With a hole the bands' fillings are held, with few or no empty bands, so VASP's warnings of too few bands and of their order are expected. The energy is minimised until a step gains under 3 meV, or for at most 16 steps (twice, if those still gain over 30), in PBEsol from the ground state's orbitals, and then in each other functional from the last one's. That aims at the state which grows out of the ground state, though where the hole pulls an empty level down, electrons can drift into it. Charges are Bader's, from critic2, and count the hole's own. They're only a rough guide to a shift, since a hole makes its atom's basin swell, and the border between two atoms of one element moves easily. So a species' gain of Bader electrons overstates what the hole draws from the slab, most of all where its atom is bonded to the surface. A bond here is a distance within about 0.4 Å of the sum of two covalent radii.", "scale": "The calculation gives only differences, so each functional is made to match one measured line of each element, which no shift depends on: O 1s at 539.9 eV in H2O gas (as given by Ozaki et al., 2016); Hf 4f7/2 at 14.2 eV from the Fermi level in hafnium (as given by the X-Ray Data Booklet), with HSE06 made to match r²SCAN on HfCl4 gas instead; F 1s at 694.31 eV in HF gas (as given by Beach, 1985). ", "known_errors": "Our lab check was on OH, water and small molecules on oxides, half of them on TiO₂. r²SCAN missed 14 measured shifts between two lines of one element in one sample by 0.30 eV on average, or 11% of their mean size (HSE06 by 0.31 eV and PBEsol by 0.29 eV), and by 1.1 at most, and had the right sign in 14 of the 14 of 0.2 eV or more. It missed 4 distances between lines of unlike elements by 0.34 eV on average, or 0.16% (HSE06 by 0.26 eV and PBEsol by 0.53 eV), and by 0.5 at most. That met our own marks. It had no case like this one, with such a species on this sort of substrate, so these values' errors may be larger. A transition metal's own line in a compound is less sure: r²SCAN missed 6 measured shifts of Ti, Cr, Fe and Co between gases by 0.45 eV on average, or 18% (HSE06 by 0.30 eV). The scale of Hf is set in a metallic crystal, and carries over to other materials less well. On such scales r²SCAN's binding energies of gases were off from measurements by -0.1 to +0.1 eV for Sn, -1.2 to -0.3 eV for Ti, -1.1 to -0.3 eV for Cr, +0.3 to +0.4 eV for Fe and +0.2 to +0.9 eV for Co (at most 0.3%), and no other element was tested. A distance between such a line and another element's has that error too, and shifts between like compounds should be surer. On the molecules by which we chose the PAW files, r²SCAN's shifts differed on average from those of all-electron PySCF, whose whole core relaxes, by 0.03 eV for O (2%; 8 molecules; 0.05 eV in the final-state part alone), 0.04 eV for Hf (2%; 3 molecules; 0.25 eV in the final-state part alone) and 0.03 eV for F (3%; 8 molecules; 0.01 eV in the final-state part alone). In tests on a few insulators and semiconductors, a line moved by 0.03 eV on average and 0.16 at most with the holes twice as far apart, at the same coverage (21 holes, in PBEsol); by 0.03 eV on average and 0.10 at most with a thicker slab (9 holes, in PBEsol); by 0.01 eV on average and 0.08 at most with a finer k-mesh (15 holes, in PBEsol); by 0.03 eV on average and 0.13 at most with a cutoff of 600 eV and exact projectors (9 holes, in r²SCAN). Between our thin slabs of one compound, the distance of the substrate's own lines from each other varies by up to about 0.4 eV (0.7 in SrTiO₃). No shift of a surface species from a free molecule was checked against measurements, and such a one also has the error of the face's vacuum level. The lines are for this coverage, and include the field of the species in the other cells. In three PBEsol tests outside metals, a quarter of the coverage moved a line by 0.14 to 0.37 eV, or 14 to 27% of the species' change to the vacuum level. A line also depends on its structure: bonds 0.02 Å shorter moved one molecule's Hf 4f by 0.22 eV.", "substrate": {"about": "Its own lines are of a hole on one atom near the clean slab's middle, which is only 7 Å under its outermost atoms, moved by their initial-state shifts to the mean of that element's atoms there.", "binding_energy_eV": {"Hf 4f7/2": {"r²SCAN": 21.88, "HSE06": 21.89, "PBEsol": 21.55}, "O 1s": {"r²SCAN": 535.63, "HSE06": 535.63, "PBEsol": 535.78}}, "standard_deviation_of_those_atoms'_levels_in_r²SCAN_eV": {"Hf": 0.26, "O": 0.31}, "electronic_permittivity_in_the_slab's_middle_in_r²SCAN": 4.3, "change_of_the_vacuum_level_from_the_clean_face's_in_r²SCAN_eV": -0.23}, "lines": [{"line": "O 1s", "atom": "O1", "which_is": "O in H2O, bonded to 2 H, and to Hf of the surface", "atoms_like_it_with_itself": 1, "bond_lengths_ang": {"H": [0.96, 0.99], "surface Hf": [2.25]}, "hydrogen_bonds": ["donated to F, 1.61 Å from the H"], "height_over_the_clean_face's_outermost_heavy_atom_ang": -0.6, "binding_energy_eV": {"r²SCAN": 540.09, "HSE06": 540.12, "PBEsol": 539.97}, "shifts": [{"from": "the substrate's own line", "eV": {"r²SCAN": 4.46, "HSE06": 4.49, "PBEsol": 4.19}, "initial-state_part_in_r²SCAN_eV": 2.1, "final-state_part_in_r²SCAN_eV": 2.36}, {"from": "free H2O's O bonded to 2 H", "eV": {"r²SCAN": 0.19, "HSE06": 0.22, "PBEsol": 0.07}, "initial-state_part_in_r²SCAN_eV": 2.14, "final-state_part_in_r²SCAN_eV": -1.95}], "in_r²SCAN": {"bader_charge_without_and_with_the_hole_e": [-1.3, -0.9], "species'_gain_of_bader_electrons_with_the_hole": 0.17, "correction_for_the_hole's_images_already_included_eV": 2.76}}, {"line": "Hf 4f7/2", "atom": "Hf2", "which_is": "surface Hf bonded to 3 O and 3 F, and to O of the species", "atoms_like_it_with_itself": 1, "bond_lengths_ang": {"O": [1.97, 2.03, 2.03], "F": [2.2, 2.22, 2.24], "species O": [2.25]}, "height_over_the_clean_face's_outermost_heavy_atom_ang": -2.7, "binding_energy_eV": {"r²SCAN": 22.61, "HSE06": 22.64, "PBEsol": 22.23}, "shifts": [{"from": "the substrate's own line", "eV": {"r²SCAN": 0.72, "HSE06": 0.75, "PBEsol": 0.67}, "initial-state_part_in_r²SCAN_eV": 0.46, "final-state_part_in_r²SCAN_eV": 0.26}], "in_r²SCAN": {"bader_charge_without_and_with_the_hole_e": [2.7, 2.87], "correction_for_the_hole's_images_already_included_eV": 2.37}}, {"line": "F 1s", "atom": "F3", "which_is": "surface F bonded to Hf", "atoms_like_it_with_itself": 1, "bond_lengths_ang": {"Hf": [1.99]}, "hydrogen_bonds": ["accepted from O, 1.61 Å from the H"], "height_over_the_clean_face's_outermost_heavy_atom_ang": -1.6, "binding_energy_eV": {"r²SCAN": 690.93, "HSE06": 690.88, "PBEsol": 690.91}, "in_r²SCAN": {"bader_charge_without_and_with_the_hole_e": [-0.75, 0.02], "correction_for_the_hole's_images_already_included_eV": 2.56}}], "agreement_of_the_functionals": {"shifts_whose_sign_they_agree_on": 2, "shifts_whose_sign_they_disagree_on": 0, "other_shifts_within_0.1_eV_of_zero_in_one_or_more": 1, "their_mean_span": "0.18 eV, or 10% of the shifts' mean size"}, "clean_face's_top_atoms'_binding_energies_in_r²SCAN_eV": ["F bonded to 2 Hf, 1.6 Å deep: 691.22", "Hf bonded to 5 O and F, 3.2 Å deep: 22.53", "O bonded to 3 Hf, 2.7 Å deep: 535.73", "F bonded to Hf, 0.0 Å deep: 690.53", "Hf bonded to 6 O and F, 3.5 Å deep: 22.35", "Hf bonded to 5 F and O, 1.8 Å deep: 23.44", "Hf bonded to 3 O and 4 F, 2.7 Å deep: 22.87", "Hf bonded to 4 O and 2 F, 3.4 Å deep: 22.77"], "structure": {"about": "In Å, with z along the outward normal. The atoms with lines are numbered, and the rest of the species and the slab's nearest atoms follow.", "cell_ang": [[11.045, 0.0, 0.0], [-0.301, 10.819, 0.0], [0.0, 0.0, 23.0]], "atoms": ["O1 0.00 0.00 0.00", "Hf2 -0.73 0.56 -2.05", "F3 2.01 -1.26 -0.92", "H 0.84 -0.51 -0.11", "H -0.63 -0.58 0.45", "O -1.54 1.68 -3.46", "Hf 2.58 -0.92 -2.79", "O -0.86 -0.97 -3.38", "O 1.14 0.70 -2.80", "F -0.10 2.53 -1.31", "F -2.46 1.58 -1.10", "F -2.04 -1.11 -1.33", "O 2.90 -3.25 -3.08", "O 4.59 -1.41 -2.65", "O -3.76 0.09 -2.96", "Hf -3.40 2.23 -2.86", "Hf -2.78 -1.82 -3.21", "O 1.68 -1.49 -4.44", "Hf -0.16 -0.81 -5.32"]}, "run_times": ["the ground state of a slab in VASP, in PBEsol and then r²SCAN and then HSE06, with its answer to a field (100 atoms): 2,756 s on 16 vCPUs (AMD EPYC).", "a core hole of a slab in VASP, in PBEsol and then r²SCAN and then HSE06, 3 runs (100 atoms): 924 to 1,337 s each on 16 vCPUs (AMD EPYC, Intel Xeon)."]}